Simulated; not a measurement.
{"formula": "BiCrTeO6", "space_group": "P-31c", "property": "effective masses", "method": {"name": "r²SCAN+U without spin–orbit coupling or phonons, as the bare bands' conductivity masses, averaged over each edge's carriers at 300 K", "program": "The DFT code and BoltzTraP2 26.3.1"}, "notes": ["A carrier's mass is the harmonic mean over directions.", "The distance to the next band is the least at one k-point, among the states within 0.1 eV of the edge.", "The masses are averaged over magnetic domains.", "Spin–orbit coupling on its heavy atoms can change the masses markedly.", "The moments are held in their order, which a real crystal may have lost at 300 K. Another order, even of nearly the same energy, can halve or double a heavy mass.", "These masses can depend strongly on the U, and with the same U two codes differed by a quarter in one of our tests. Real carriers in such a crystal may hop as small polarons, which are left out.", "The remaining notes are on the crystal's structure and ground state.", "In our tests on oxides, the gap in r²SCAN with a U missed measured ones by 0.5 eV on average, and was about as often too wide as too narrow.", "With spin–orbit coupling a gap in r²SCAN+U is usually too narrow, so it needn't be nearer the real one than the gap without.", "r²SCAN+U can choose the wrong magnetic order, or give one to a crystal that really has none."], "caution": "Some of these results are doubtful; see the notes after them.", "structure": {"cell": {"a": 5.179, "c": 9.972}, "sites": [["Bi", "2b", 0, 0, 0], ["Cr", "2c", "1/3", "2/3", 0.25], ["Te", "2d", "2/3", "1/3", 0.25], ["O", "12i", 0.008, 0.3732, 0.6426]], "relaxed_in": "r²SCAN+U (U = 1 eV on Cr)", "starting_structure": "a calculated one from the Materials Project"}, "values": {"electron_mass_mₑ": 0.87, "electron_masses_by_direction_mₑ": {"in the ab plane": 0.99, "along c": 0.71}, "electron_density_of_states_mass_mₑ": 1.7, "effective_density_of_conduction_states_at_300_K_per_cm3": 5.7e+19, "distance_to_the_next_conduction_band_of_its_spin_eV": 0.0, "hole_mass_mₑ": 4.5, "hole_masses_by_direction_mₑ": {"in the ab plane": 5.2, "along c": 3.6}, "hole_density_of_states_mass_mₑ": 5.1, "effective_density_of_valence_states_at_300_K_per_cm3": 2.9e+20, "distance_to_the_next_valence_band_of_its_spin_eV": 0.0}, "ground_state": {"method": "r²SCAN+U", "program": "dft", "energy_above_hull_meV_per_atom": 0, "magnetic_order": "antiferromagnetic"}, "notes_on_the_results": {"notes": ["HSE06 puts a band edge in another valley, so the masses may differ from these.", "The magnetic cell is twice as large as the crystal's primitive cell. That folds the bands, so the next band can be the same one, brought from another wavevector.", "The remaining notes are on the crystal's structure and ground state.", "The ground state's band edges weren't searched for again with spin–orbit coupling, so its gap with that may be too wide."], "on_the_method": {"known_error": "We have no test on magnets or on bands as narrow as its holes', whose masses depend strongly on the functional and the U, and whose real carriers often hop as small polarons."}}, "run_times": {"this_property": ["r²SCAN+U single point with band energies, 7 runs (36 atoms, 128 k-points, spin-polarised): from 38 s (bands at 2 k-points) to 3.6 min (bands at 253 k-points) on 16 vCPUs (AMD EPYC), summing to 15 min.", "BoltzTraP2, band interpolation and Boltzmann transport (36 atoms, 18 bands, 603 irreducible k-points): 16 s on 4 vCPUs (Intel Xeon).", "Together these used 4.0 vCPU-hours."]}}